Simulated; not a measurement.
{"material": "amorphous SiO₂/largely crystalline HfO₂ with an oxide layer of 75% Sn and 25% La", "family": "dipole layers between amorphous silica and largely crystalline hafnia", "design": {"dopant": "Sn", "codopant": "La", "share": 25}, "added_cations_1e14_per_cm2": {"La": 1.81, "Sn": 5.44}, "method": "Learned potentials made this structure. NEP89 quenched the two films, and PET-MAD relaxed them, and then, with every mass set to 25 u, melted the middle of the stack at 5000 K, held it at 3200 K for 4.5 ps, cooled it to 1400 K in 9 ps and then to 100 K, and relaxed it. r²SCAN in our DFT code at 500 eV (PAW, Γ point, dipole correction) then relaxed it for up to 12 steps, towards 0.12 eV/Å. Atoms tagged 0 stayed where the potentials put them, and those tagged 2 moved as one body. The undoped stacks' and crystalline oxides' values were calculated beforehand in our DFT code, with the same PAW files. A threshold shift is the vacuum step of a blank, which is the same stack with a layer of HfO₂, less this stack's.", "check_against_measurements": {"summary": "This method missed its check against measured shifts twice. At first, against the stack with no layer, only three of La, Al, Y, Mg and Sc had the right sign, where four were asked. The blank was brought in after that, and Ti, Ta, Sr and three lanthanides were tried, the last with Y standing in for them in the melt. Differences between layers were then 0.32 V off (root mean square), where 0.25 was allowed and predicting no change gives 0.44. Against the blank, ten of the 11 shifts were too negative, and two of the three measured as positive weren't reproduced. The most negative shift was about twice the largest reported for it, and for the four new elements with negative measured shifts, differences were no better than predicting none. So the check supports a large change's direction, and not its size. Most measured doses are unknown, and two values are inferred from abstracts. The other elements, and the gap, thickness and energy, are unchecked.", "properties": {"threshold shift": {"bar": "missed, with differences between layers 0.32 V off, where 0.25 was allowed and predicting no change gives 0.44, and two of three measured positive shifts not reproduced", "least_change_taken_as_resolved": "0.75 V"}}}, "limits": "There is no silicon channel, gate metal or fixed charge, and the layer was put at the interface by hand. The potentials have no explicit long-range electrostatics. PET-MAD's energies favour large dipoles more than r²SCAN's do, so it probably exaggerates differences between layers. The slab's free faces can set its gap. The melt's height is fixed by an assumed volume for each oxide, which the added thickness mostly repeats.", "zero_of_the_shifts": "The blank only adds HfO₂ to HfO₂, which should shift nothing, yet its vacuum step lies 0.26 ± 0.05 V from that of the stack with no layer, for an unknown cause. So the zero of these shifts is unsure by about that much, and those from the blank were mostly more negative than the measured ones. This layer's mean shift is negative from the blank and positive from the stack with no layer, so the calculation doesn't show which way it moves a threshold.", "cells": 124, "threshold_shift_V": {"mean": -0.218, "standard_error": 0.074}, "added_thickness_angstrom": {"mean": 2.83, "standard_error": 0.027}, "slab_gap_r2SCAN_plus_HSE06_opening_eV": {"mean": 3.803, "standard_error": 0.063}, "energy_per_cation_from_crystalline_oxide_eV": {"mean": 0.411, "standard_error": 0.032}, "single_cells_shifts_V": [-0.18, -0.61, -0.15, -1.24, -0.3, 0.21, -0.86, -0.19, -1.63, 0.19, 0.17, -0.59, -2.65, 2.1, -0.53, -0.34, -0.52, 1.42, -1.19, -0.73, -0.92, -0.06, 0.3, -0.03, -0.49, -0.61, -1.35, 0.12, 0.26, -0.93, 0.36, 0.48, -0.14, -1.77, 0.23, -1.56, -1.32, 0.58, 0.09, -1.2, 0.03, -0.06, 0.88, 0.67, 0.59, 0.37, 0.02, 0.34, 0.38, 1.13, 0.5, -0.44, 0.21, -1.22, 0.21, 0.61, 0.39, -0.04, -1.11, -0.08, 0.48, -1.33, -0.89, -0.52, 0.13, 0.06, 0.3, -0.77, 1.82, 0.59, 0.62, -0.48, -1.51, -0.09, -1.17, -0.77, -0.72, -1.37, 0.13, 0.88, 0.74, -0.03, -1.47, 0.17, 0.19, -0.08, -0.86, 0.25, 0.08, 1.06, -0.11, -1.09, -0.17, -3.01, -0.85, 0.42, -0.24, -0.52, 0.18, 0.15, 0.18, 1.54, -1.01, -0.73, -1.2, 1.5, -0.13, 0.63, -1.18, -0.92, 0.47, -0.4, -0.25, -0.67, -0.01, -0.49, -0.03, 0.69, -0.34, -0.58, -1.2, -0.64, 0.17, -0.36], "report": "Means over 124 cells, each ± its standard error. Learned potentials melted, quenched and relaxed them, and r²SCAN relaxed their middles further.\nLeft out: 3 because the gap was under 0.2 eV; 1 because an atom of the melt reached an outer face.\nThreshold shift from the blank: −0.22 ± 0.07 V. Single cells scatter by 0.82 V, with quartiles of −0.74, −0.10 and +0.25 V.\nThat is a dipole of −0.08 ± 0.03 D for each added cation, counted positive where the hafnia's side is positive.\nFrom the stack with no layer, the shift would be +0.05 ± 0.07 V. The check against measurements didn't settle which zero is better. Of its oxygens, 35% also bind Si and 56% Hf. Its depths have a standard deviation of 1.7 Å.\nSn: effective coordination number 4.9, with Sn–O bonds of 2.02 Å. Of its oxygens, 36% also bind Si and 54% Hf. Its depths have a standard deviation of 2.1 Å.\nAgainst the stack with no layer, Si–O–Si bridges change by −2.3 ± 0.2 a cell, and oxygens on just one Si by +4.6 ± 0.4. Against the blank, whose HfO₂ itself opens about two bridges, they change by −0.2 ± 0.2 and +0.4 ± 0.4.\nCells with an O–O bond: 5.\nThickness added to the stack with no layer: +2.83 ± 0.03 Å. The melt was held 2.84 Å taller, by an assumed 39.2 Å³ for each added cation with its oxygen, so this thickness mostly repeats an input.\nGap of the whole slab: 3.80 ± 0.06 eV, against 5.09 in the blank. It is r²SCAN's mean of 2.73 eV, plus the 1.07 eV that HSE06 adds in 4 of the cells.\nIn r²SCAN the highest filled state lies 94% on O, with 29% in the two unmelted outer layers. In r²SCAN the lowest empty state lies 58% on O, 33% on Sn, with 2% in the two unmelted outer layers. A state's shares are as our DFT code divides it among the atoms, and another division would give other shares.\nEnergy to take in a cation from La₂O₃ (space group 164, relaxed in r²SCAN in VASP) and SnO₂ (space group 136, relaxed in r²SCAN in VASP): +0.41 ± 0.03 eV. It includes what the fast quench leaves in the glass.\nr²SCAN's root mean square force on the melted atoms was 0.23 eV/Å before it relaxed them. The largest force left in a cell has a median of 0.10 eV/Å, and is at most 3.90.", "run_times": ["melt and quench of 2 cells with the learned potential PET-MAD, 64 runs (167 atoms): 2,199 to 6,487 s each on 4 vCPUs (AMD EPYC, Intel Xeon).", "r²SCAN relaxation in our DFT code, 127 runs (167 atoms): 126 to 1,233 s each on 16 vCPUs (AMD EPYC, Intel Xeon).", "HSE06 single point in our DFT code, 4 runs (167 atoms): 661 to 1,401 s each on 16 vCPUs (AMD EPYC, Intel Xeon)."]}